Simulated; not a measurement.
{"formula": "GaAlP2", "space_group": "I-42d", "property": "elastic stiffness", "method": {"name": "r²SCAN, from the stresses under strains of about 1% with the atoms relaxed, at 0 K", "program": "dft", "known_error": "In our tests of r²SCAN on semiconductors and insulators without moments, the bulk modulus was typically 6% from the measured one (167 crystals), and the shear modulus 4%, mostly too high (57)."}, "notes": ["The constants are the independent ones, in Voigt's notation, with x along a and y in the plane of a and b.", "The first three moduli are a polycrystal's, as Hill's means of Reuss's and Voigt's bounds, and they give the sound speeds and the Debye temperature. The hydrostatic bulk modulus is a single crystal's, in the limit of zero pressure. The minimum conductivity is Cahill's estimate of what vibrations alone would carry in the same solid fully disordered, at high temperature, and isn't the crystal's.", "An elastically stable crystal can still have unstable vibrations.", "The remaining notes are on the crystal's structure and ground state.", "The gap in r²SCAN is typically 20 to 30% too narrow, by our tests."], "structure": {"cell": {"a": 5.465, "c": 10.935}, "sites": [["Ga", "4a", 0, 0, 0], ["Al", "4b", 0, 0, 0.5], ["P", "8d", 0.2496, 0.25, 0.125]], "relaxed_in": "r²SCAN", "starting_structure": "a calculated one from the Alexandria database"}, "values": {"bulk_modulus_GPa": 89.2, "shear_modulus_GPa": 54.4, "young_modulus_GPa": 136, "poisson_ratio": 0.25, "elastically_stable": true, "elastic_constants_GPa": {"C11": 140, "C12": 64.0, "C13": 64.1, "C33": 140, "C44": 69.6, "C66": 69.3}, "density_g_per_cm3": 3.23, "hydrostatic_bulk_modulus_GPa": 89.2, "bulk_modulus_bounds_GPa": [89.2, 89.2], "shear_modulus_bounds_GPa": [52.0, 56.8], "universal_anisotropy_index": 0.47, "bulk_over_shear_modulus": 1.64, "young_moduli_along_x_y_z_GPa": [99.3, 99.3, 99.1], "linear_compressibilities_along_x_y_z_per_TPa": [3.74, 3.74, 3.74], "longitudinal_sound_speed_km_per_s": 7.08, "transverse_sound_speed_km_per_s": 4.11, "mean_sound_speed_km_per_s": 4.56, "debye_temperature_K": 496, "minimum_lattice_thermal_conductivity_W_per_m_K": 1.1}, "ground_state": {"method": "r²SCAN", "program": "dft", "energy_above_hull_meV_per_atom": 4, "magnetic_order": "none"}, "run_times": {"this_property": ["r²SCAN relaxation in a fixed cell for the elastic constants, 2 runs (8 atoms, 147 k-points, 4 steps): 9 s each on 16 vCPUs (AMD EPYC).", "r²SCAN relaxation in a fixed cell for the elastic constants, 2 runs (8 atoms, 147 k-points, 4 steps): 20 to 23 s each on 4 vCPUs (AMD EPYC).", "Together these used 7.7 vCPU-minutes."]}}